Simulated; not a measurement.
{"material": "amorphous SiO₂/largely crystalline HfO₂ with an oxide layer of 75% Eu and 25% La", "family": "dipole layers between amorphous silica and largely crystalline hafnia", "design": {"dopant": "Eu", "codopant": "La", "share": 25}, "added_cations_1e14_per_cm2": {"Eu": 5.44, "La": 1.81}, "method": "Learned potentials made this structure. NEP89 quenched the two films, and PET-MAD relaxed them, and then, with every mass set to 25 u, melted the middle of the stack at 5000 K, held it at 3200 K for 4.5 ps, cooled it to 1400 K in 9 ps and then to 100 K, and relaxed it. r²SCAN in VASP at 420 eV (PAW, Γ point, dipole correction) then relaxed it for up to 12 steps, towards 0.12 eV/Å. Atoms tagged 0 stayed where the potentials put them, and those tagged 2 moved as one body. A threshold shift is the vacuum step of a blank, which is the same stack with a layer of HfO₂, less this stack's. The learned potential is poor for open 4f shells, so it melted Y in place of Eu, and only the DFT relaxation tells the two apart. There Eu is trivalent, with its 4f electrons held in the core, so their levels are left out of the gap. Our DFT code has no PAW file of Eu, Gd or Yb with 4f in the core, so VASP calculated these cells. The undoped ones are our DFT code's.", "check_against_measurements": "This method missed its check: for six elements, differences between mean shifts were 0.32 V off, where 0.25 was allowed and predicting no change gives 0.44. That supports a large change's direction, and not its size. The other quantities are unchecked. No measured shift was compared for Eu.", "limits": "There is no silicon channel, gate metal or fixed charge, and the layer was put at the interface by hand. The potentials have no explicit long-range electrostatics. PET-MAD's energies favour large dipoles more than r²SCAN's do, so it probably exaggerates differences between layers. The slab's free faces can set its gap. The melt's height is fixed by an assumed volume for each oxide, which the added thickness mostly repeats.", "note": "This is one small glass. Its step scatters from glass to glass by 0.6 to 1.2 V, depending on the layer, so only the mean of many is a prediction. A state's shares are of its weight inside VASP's PAW spheres, and another division would give other shares.", "zero_of_the_shifts": "The blank only adds HfO₂ to HfO₂, which should shift nothing, yet its vacuum step lies 0.26 ± 0.05 V from that of the stack with no layer, for an unknown cause. So the zero of these shifts is unsure by about that much, and those from the blank were mostly more negative than the measured ones.", "threshold_shift_of_all_cells_V": {"mean": -0.453, "standard_error": 0.068, "cells": 128, "mean_from_the_stack_with_no_layer": -0.188}, "r2SCAN": {"vacuum_step_hafnia_less_silica_eV": -1.249, "slab_gap_eV": 4.079, "highest_filled_state_shares": {"O": 0.93, "Si": 0.0, "Hf": 0.02, "Eu": 0.05, "La": 0.0}, "lowest_empty_state_shares": {"O": 0.21, "Si": 0.03, "Hf": 0.32, "Eu": 0.33, "La": 0.11}, "threshold_shift_V": -0.395, "largest_force_left_eV_per_angstrom": 0.132, "dopants": {"Eu": {"effective_coordination_number": 5.05, "oxygen_bond_angstrom": 2.309, "share_of_its_oxygens_on_Si": 0.5, "share_of_its_oxygens_on_Hf": 0.62}, "La": {"effective_coordination_number": 5.44, "oxygen_bond_angstrom": 2.411, "share_of_its_oxygens_on_Si": 0.5, "share_of_its_oxygens_on_Hf": 0.5}}, "Si_O_Si_bridges": 40, "oxygens_on_one_Si": 16, "O_O_bonds": 0}, "structure_from_the_learned_potentials": {"cell_angstrom": [10.5, 10.5, 29.0], "elements": "O O O O O O Si Si Si O O O Si O Si Si Si Si O O O O O Si O O O Si O O Si O O O Si O O O Si O O Si O O O O O Si Si O Si O O O O O Si O O Si O Si O Si Si Si O O Si O O O O Hf Hf O Hf Hf O O Hf O O O Hf O O O O O O O Hf O Hf O O O O O Hf Hf O O O Hf Hf Hf O Hf O Hf O O O Hf O Hf O O O O O Hf O O O O O Hf O O Hf O Hf O O O Hf O O Hf Hf O O Eu O O O O O O Eu O O La O O Eu O Eu La Eu Eu", "tags": "11001100000011010001100001110101101101101100000100001011100001010101011112222112122221212122212121222122211211112112121221211112221211111111221211111111111111111111", "positions_angstrom": [[0.188, 5.653, 12.506], [2.866, 4.581, 9.964], [2.245, 6.961, 5.884], [9.739, 0.756, 5.098], [9.517, 10.309, 11.558], [7.39, 10.183, 9.791], [4.377, 3.445, 6.666], [8.325, 4.834, 6.446], [2.793, 5.748, 6.813], [3.972, 4.904, 6.034], [1.731, 2.239, 8.736], [9.006, 8.667, 5.426], [6.898, 0.89, 15.969], [6.649, 2.137, 14.985], [6.05, 4.673, 8.674], [7.968, 0.181, 11.236], [5.438, 9.182, 6.502], [8.047, 7.608, 6.223], [8.058, 1.578, 6.869], [3.179, 2.096, 10.906], [5.036, 7.459, 13.479], [2.16, 9.079, 7.635], [0.265, 2.458, 6.674], [9.608, 6.411, 8.457], [4.755, 3.789, 8.226], [6.935, 3.834, 9.792], [0.313, 7.954, 11.579], [0.388, 9.536, 11.262], [3.973, 8.956, 5.827], [8.429, 7.155, 12.459], [6.451, 1.424, 6.746], [8.099, 1.832, 11.201], [1.451, 4.376, 14.298], [10.213, 9.863, 7.305], [9.733, 6.731, 11.642], [7.57, 3.989, 12.442], [1.187, 9.284, 5.227], [5.342, 5.85, 9.533], [4.431, 1.251, 11.422], [9.506, 5.06, 7.559], [9.472, 6.182, 10.089], [1.087, 5.895, 13.922], [5.422, 9.258, 8.145], [1.712, 4.614, 7.284], [3.032, 2.526, 6.552], [6.487, 8.022, 6.096], [5.645, 2.652, 6.034], [3.683, 5.994, 9.64], [9.346, 2.083, 6.008], [3.34, 6.514, 8.125], [2.411, 8.58, 6.099], [6.914, 4.845, 7.293], [0.856, 3.175, 11.047], [8.411, 7.38, 7.832], [0.714, 9.645, 9.696], [1.578, 10.036, 12.226], [2.154, 3.086, 10.13], [0.404, 7.352, 8.228], [8.251, 6.157, 5.509], [1.647, 2.975, 7.307], [6.047, 0.08, 5.943], [4.187, 6.638, 14.644], [5.942, 1.275, 8.279], [7.005, 3.076, 11.233], [10.173, 9.781, 5.684], [5.908, 10.411, 9.154], [8.738, 3.546, 5.524], [4.833, 0.066, 10.363], [0.667, 8.96, 8.249], [5.612, 2.339, 11.629], [3.362, 7.122, 10.737], [7.065, 10.019, 12.368], [4.052, 6.668, 18.656], [1.978, 4.333, 22.37], [8.975, 4.327, 22.376], [0.226, 0.192, 22.078], [0.231, 6.916, 23.471], [7.282, 8.261, 19.65], [5.434, 9.088, 20.162], [7.229, 5.442, 22.091], [1.691, 0.213, 18.636], [7.229, 0.193, 22.085], [5.48, 5.773, 23.902], [0.21, 2.913, 21.887], [3.727, 1.664, 23.471], [2.19, 5.976, 16.633], [1.976, 0.524, 23.888], [5.527, 3.724, 20.275], [5.474, 2.961, 23.856], [2.017, 9.564, 20.276], [1.986, 8.216, 23.834], [3.745, 8.166, 21.883], [0.222, 1.665, 23.47], [7.094, 5.877, 15.999], [3.736, 6.918, 23.47], [0.245, 8.837, 18.313], [8.982, 8.214, 23.848], [5.787, 0.866, 17.141], [1.982, 5.777, 23.894], [1.969, 2.963, 23.837], [5.481, 9.578, 22.366], [0.016, 7.626, 19.883], [8.978, 0.518, 23.896], [3.73, 0.193, 22.076], [5.486, 8.215, 23.846], [7.34, 3.053, 19.556], [9.091, 0.02, 18.385], [5.48, 4.328, 22.379], [6.585, 9.915, 15.221], [3.778, 3.032, 19.699], [2.039, 4.033, 20.074], [5.425, 5.76, 17.31], [5.472, 0.518, 23.894], [8.924, 4.081, 20.257], [6.594, 6.804, 18.455], [7.225, 1.664, 23.478], [0.427, 0.451, 17.02], [8.977, 9.578, 22.369], [7.801, 9.147, 17.966], [8.984, 5.771, 23.9], [3.735, 2.914, 21.89], [8.734, 6.803, 19.721], [3.733, 5.44, 22.086], [2.309, 0.698, 13.983], [9.156, 3.26, 17.925], [1.151, 3.219, 17.364], [1.976, 6.998, 19.957], [8.968, 2.962, 23.854], [7.223, 2.911, 21.893], [1.979, 9.582, 22.363], [0.2, 1.348, 19.447], [0.227, 5.439, 22.085], [3.61, 8.319, 19.709], [3.26, 1.37, 18.923], [0.106, 3.337, 19.359], [9.056, 9.342, 20.245], [0.213, 5.628, 18.678], [6.691, 4.212, 17.993], [2.273, 5.571, 18.531], [3.847, 4.181, 17.966], [0.225, 8.164, 21.885], [7.233, 6.918, 23.478], [10.102, 2.296, 16.242], [7.235, 8.163, 21.888], [3.328, 1.606, 15.376], [7.094, 8.396, 13.678], [8.473, 0.965, 16.513], [0.182, 6.874, 14.809], [2.69, 9.462, 14.789], [9.147, 3.59, 15.032], [4.578, 5.092, 15.075], [7.809, 1.213, 19.332], [4.507, 9.931, 16.267], [2.638, 6.726, 13.868], [4.479, 7.476, 16.01], [10.041, 3.174, 12.786], [3.978, 0.408, 12.734], [0.575, 1.662, 14.416], [7.052, 4.13, 14.619], [3.089, 9.281, 17.886], [2.812, 3.687, 15.915], [1.362, 8.125, 16.258], [8.498, 5.553, 17.82], [3.315, 8.478, 12.301]]}, "structure_after_r2SCAN": {"cell_angstrom": [10.5, 10.5, 29.0], "elements": "O O O O O O Si Si Si O O O Si O Si Si Si Si O O O O O Si O O O Si O O Si O O O Si O O O Si O O Si O O O O O Si Si O Si O O O O O Si O O Si O Si O Si Si Si O O Si O O O O Hf Hf O Hf Hf O O Hf O O O Hf O O O O O O O Hf O Hf O O O O O Hf Hf O O O Hf Hf Hf O Hf O Hf O O O Hf O Hf O O O O O Hf O O O O O Hf O O Hf O Hf O O O Hf O O Hf Hf O O Eu O O O O O O Eu O O La O O Eu O Eu La Eu Eu", "tags": "11001100000011010001100001110101101101101100000100001011100001010101011112222112122221212122212121222122211211112112121221211112221211111111221211111111111111111111", "positions_angstrom": [[0.08, 5.664, 12.383], [2.867, 4.575, 9.959], [2.245, 6.961, 5.884], [9.739, 0.756, 5.098], [9.451, 10.394, 11.535], [7.27, 10.126, 9.876], [4.377, 3.445, 6.666], [8.325, 4.834, 6.446], [2.793, 5.748, 6.813], [3.972, 4.904, 6.034], [1.731, 2.239, 8.736], [9.006, 8.667, 5.426], [6.83, 1.009, 15.71], [6.645, 2.125, 14.581], [6.05, 4.673, 8.674], [7.845, 0.106, 11.336], [5.438, 9.182, 6.502], [8.047, 7.608, 6.223], [8.058, 1.578, 6.869], [2.948, 2.129, 11.012], [4.941, 7.382, 13.314], [2.16, 9.079, 7.635], [0.265, 2.458, 6.674], [9.608, 6.411, 8.457], [4.755, 3.789, 8.226], [6.967, 3.787, 9.7], [0.102, 8.003, 11.574], [0.278, 9.558, 11.232], [3.973, 8.956, 5.827], [8.273, 7.059, 12.454], [6.451, 1.424, 6.746], [7.906, 1.766, 11.249], [1.356, 4.326, 14.06], [10.213, 9.863, 7.305], [9.578, 6.741, 11.607], [7.507, 4.043, 12.285], [1.187, 9.284, 5.227], [5.336, 5.827, 9.556], [4.301, 1.351, 11.368], [9.506, 5.06, 7.559], [9.373, 6.198, 10.058], [0.969, 5.858, 13.781], [5.422, 9.258, 8.145], [1.712, 4.614, 7.284], [3.032, 2.526, 6.552], [6.487, 8.022, 6.096], [5.645, 2.652, 6.034], [3.674, 5.983, 9.632], [9.346, 2.083, 6.008], [3.34, 6.514, 8.125], [2.411, 8.58, 6.099], [6.914, 4.845, 7.293], [0.666, 3.329, 10.85], [8.411, 7.38, 7.832], [0.664, 9.653, 9.682], [1.509, 10.06, 12.138], [2.051, 3.146, 10.106], [0.404, 7.352, 8.228], [8.251, 6.157, 5.509], [1.647, 2.975, 7.307], [6.047, 0.08, 5.943], [4.037, 6.613, 14.444], [5.942, 1.275, 8.279], [6.915, 3.069, 11.15], [10.173, 9.781, 5.684], [5.849, 10.423, 9.164], [8.738, 3.546, 5.524], [4.699, 0.138, 10.319], [0.667, 8.96, 8.249], [5.435, 2.489, 11.481], [3.314, 7.132, 10.678], [7.036, 9.875, 12.478], [3.943, 6.585, 18.439], [1.821, 4.254, 21.993], [8.818, 4.248, 21.999], [0.069, 0.113, 21.702], [0.075, 6.838, 23.095], [7.153, 8.229, 19.309], [5.289, 9.045, 19.788], [7.072, 5.364, 21.715], [1.53, 0.164, 18.32], [7.072, 0.114, 21.708], [5.324, 5.694, 23.526], [0.054, 2.835, 21.511], [3.571, 1.585, 23.094], [2.134, 5.899, 16.404], [1.819, 0.445, 23.512], [5.417, 3.613, 19.819], [5.318, 2.882, 23.479], [1.853, 9.509, 19.943], [1.83, 8.138, 23.458], [3.588, 8.087, 21.506], [0.066, 1.586, 23.094], [6.974, 6.262, 15.566], [3.579, 6.84, 23.094], [0.12, 8.812, 17.97], [8.825, 8.135, 23.472], [5.823, 1.284, 16.968], [1.825, 5.698, 23.518], [1.813, 2.885, 23.461], [5.325, 9.5, 21.99], [-0.114, 7.582, 19.53], [8.821, 0.44, 23.519], [3.574, 0.114, 21.7], [5.329, 8.136, 23.469], [7.207, 3.0, 18.982], [8.98, -0.036, 18.047], [5.324, 4.249, 22.002], [6.351, 10.001, 15.191], [3.654, 2.915, 19.345], [1.908, 3.925, 19.761], [5.245, 5.84, 17.022], [5.316, 0.44, 23.517], [8.71, 4.005, 19.894], [6.474, 6.765, 18.159], [7.068, 1.586, 23.101], [0.356, 0.429, 16.686], [8.82, 9.499, 21.992], [7.666, 9.115, 17.619], [8.828, 5.692, 23.523], [3.579, 2.836, 21.513], [8.611, 6.789, 19.341], [3.576, 5.362, 21.71], [2.185, 0.684, 13.812], [9.002, 3.22, 17.628], [1.003, 3.201, 17.136], [1.832, 6.966, 19.63], [8.812, 2.883, 23.477], [7.067, 2.833, 21.516], [1.823, 9.504, 21.986], [0.078, 1.311, 19.113], [0.071, 5.361, 21.709], [3.462, 8.262, 19.398], [3.16, 1.289, 18.432], [-0.06, 3.296, 19.093], [8.921, 9.291, 19.888], [0.102, 5.574, 18.407], [6.593, 4.258, 17.356], [2.145, 5.493, 18.293], [3.724, 4.143, 17.724], [0.069, 8.085, 21.509], [7.077, 6.84, 23.101], [10.01, 2.307, 15.991], [7.078, 8.084, 21.511], [3.24, 1.526, 15.235], [7.011, 8.166, 13.942], [8.418, 0.959, 16.205], [0.036, 6.736, 14.757], [2.63, 9.464, 14.576], [9.063, 3.691, 14.885], [4.494, 5.078, 14.869], [7.762, 1.179, 19.009], [4.358, 10.274, 16.241], [2.49, 6.712, 13.733], [4.303, 7.452, 15.814], [9.9, 3.184, 12.609], [3.926, 0.512, 12.692], [0.489, 1.712, 14.198], [6.916, 4.232, 14.426], [2.923, 9.196, 17.633], [2.726, 3.644, 15.676], [1.38, 8.078, 15.998], [8.436, 5.626, 17.347], [3.447, 8.645, 12.131]]}, "run_times": ["melt and quench of 2 cells with the learned potential PET-MAD, 64 runs (164 atoms): 1,841 to 7,386 s each on 4 vCPUs (AMD EPYC, Intel Xeon).", "r²SCAN relaxation in VASP, 128 runs (164 atoms): 1,684 to 7,032 s each on 16 vCPUs (AMD EPYC, Intel Xeon).", "HSE06 single point in VASP, 4 runs (164 atoms): 1,469 to 5,395 s each on 16 vCPUs (AMD EPYC, Intel Xeon)."]}